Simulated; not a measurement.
{"formula": "PbO2", "space_group": "P4_2/mnm", "property": "relaxed structure and ground state", "method": {"name": "RPBE", "program": "dft", "in_general": "The crystal is relaxed with density functional theory in a plane-wave PAW code, using RPBE, a GGA functional, with spin. DFT starts from a learned potential's guess (PET-MAD or PET-OMat) where that lies near the starting structure, and from the starting structure too where the guess goes far. A few collinear magnetic orders are tried wherever a moment survives, and the relaxation keeps the starting symmetry unless such an order lowers it. All this is at 0 K, for perfectly ordered crystals, without zero-point energy, spin–orbit coupling, a Hubbard U or long-range dispersion forces."}, "structure": {"cell": {"a": 5.159, "c": 3.45}, "sites": [["Pb", "2a", 0, 0, 0], ["O", "4f", 0.3088, 0.3088, 0]], "relaxed_in": "RPBE", "starting_structure": "a measured one from the Crystallography Open Database", "before_relaxation": {"space_group": "P4_2/mnm", "cell": {"a": 4.958, "c": 3.388}, "sites": [["Pb", "2a", 0, 0, 0], ["O", "4f", 0.3072, 0.3072, 0]]}}, "values": {"volume_Å3_per_atom": 15.3, "density_g_per_cm3": 8.65, "formation_energy_eV_per_atom": -0.646, "band_gap_eV": 0.0, "magnetic_order": "none"}, "measured": ["Measured at an unlisted temperature: a = 4.958 Å and c = 3.388 Å (Bolzan et al., Acta Crystallographica B, 1997; COD 9014175). The relaxed volume is 10.2% larger. In the measured cell, the relaxed fractional coordinates put every atom within 0.02 Å of its measured place."], "notes_on_the_results": {"notes": ["Relaxed PbO₂: space group P4_2/mnm, 6 atoms in the primitive cell, 15.30 Å³ per atom, 8.65 g/cm³", "Neighbours: Pb has 6 O (4 at 2.22 and 2 at 2.25 Å) [PbO₆ octahedron, angles 78 to 102°]. O has 3 Pb (2 at 2.22 and 1 at 2.25 Å). The shortest Pb–Pb distance is 3.45 Å.", "Formation energy: −0.646 eV per atom, from fcc Pb (space group Fm-3m) and O₂ molecules.", "Magnetism: no moments survive from a start with parallel spins.", "Band gap (RPBE): none, or under 0.05 eV, as the valence and conduction bands touch or nearly do. The density of states at the Fermi level, averaged over about 0.1 eV, is 0.11 per eV per atom."]}, "run_times": {"this_calculation": ["RPBE single point, 5 runs (6 atoms): from 5 s (175 k-points, spin-polarised) to 10 s (980 k-points) on 4 vCPUs (Intel Xeon), summing to 31 s.", "RPBE relaxation (6 atoms, 192 k-points, 7 steps): 8 s on 4 vCPUs (Intel Xeon).", "RPBE single point with band energies, 4 runs (6 atoms, 504 k-points): from 6 s (bands at 35 k-points) to 17 s (bands at 701 k-points) on 4 vCPUs (Intel Xeon), summing to 40 s.", "Together these used 5.3 vCPU-minutes."]}}